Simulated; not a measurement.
{"formula": "Zr4AlC2P", "space_group": "P-6m2", "property": "plasma frequency and Fermi velocity", "method": {"name": "r²SCAN", "program": "The DFT code and BoltzTraP2 26.3.1", "known_error": "In our tests on 28 metals, its plasma frequencies missed the measured ones by 13% in the median and were mostly too high, most of all in the magnets Fe and FeSn, at 1.7 and 2.6 times the measured."}, "notes": ["BoltzTraP2 interpolated the bands from 120 irreducible k-points. The sums over the Fermi surface are at 300 K, without spin–orbit coupling. The plasma frequency is Drude's, unscreened. All electrons are taken to have one mean free path λ, which isn't calculated. Correlations that make electrons heavier are left out."], "values": {"plasma_frequency_eV": 3.63, "rms_fermi_velocity_1e5_m_per_s": 4.56, "resistivity_times_mean_free_path_1e-16_ohm_m2": 17.8, "lowest_plasma_frequency_eV": 1.42, "highest_plasma_frequency_eV": 4.33, "resistivity_times_mean_free_path_along_best_axis_1e-16_ohm_m2": 12.6, "resistivity_times_mean_free_path_along_worst_axis_1e-16_ohm_m2": 107}, "structure": {"cell": {"a": 3.398, "c": 13.309}, "sites": [["Zr", "2g", 0, 0, 0.3654], ["Zr", "2h", "1/3", "2/3", 0.174], ["Al", "1a", 0, 0, 0], ["C", "2i", "2/3", "1/3", 0.2675], ["P", "1d", "1/3", "2/3", 0.5]], "relaxed_in": "r²SCAN", "starting_structure": "a calculated one from the Open Quantum Materials Database"}, "ground_state": {"method": "r²SCAN", "program": "dft", "energy_above_hull_meV_per_atom": 75, "magnetic_order": "none"}, "notes_on_the_results": {"notes": ["The plasma frequency is 4.33 eV in the ab plane and 1.42 along c, with a root mean square of 3.63. On their own k-mesh, these sums have 0.40 states per eV and atom at the Fermi level.", "The resistivity times λ is 12.6 × 10⁻¹⁶ Ω m² in the ab plane and 107 along c, with a harmonic mean of 17.8."]}, "run_times": {"this_property": ["r²SCAN single point with band energies, 2 runs (8 atoms, 432 k-points): 16 s (bands at 72 k-points) and 37 s (bands at 120 k-points) on 4 vCPUs (Intel Xeon).", "r²SCAN single point with band energies (8 atoms, 432 k-points, bands at 320 k-points): 16 s on 16 vCPUs (Intel Xeon).", "BoltzTraP2, band interpolation and Boltzmann transport, 2 runs (8 atoms, 5 bands): 4 s (72 irreducible k-points) and 4 s (120 irreducible k-points) on 4 vCPUs (AMD EPYC).", "Together these used 8.3 vCPU-minutes."]}}